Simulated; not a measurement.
{"formula": "Sr3Ru2O7", "space_group": "I4/mmm", "property": "magnetic ground state among collinear orders", "method": {"name": "r²SCAN", "program": "dft", "known_error": "On oxides and halides that come out as metals without a U in our tests, it told rightly whether a magnet has a net moment or is an antiferromagnet in 25 of 44, and gave moments to 32 of 38 that have no magnetic order."}, "notes": ["The moments are spins alone, and a site's is that within a sphere whose radius is about 0.4 of its atom's shortest bond. That holds only a third to three quarters of a 4d or 5d ion's spin.", "A label such as O1 counts that element's sites, in the structure's order.", "A real form can lie above another if it is made at high pressure or temperature. DFT can also misrank two forms, as r²SCAN puts rutile above anatase, and hcp Co above bcc.", "Without a U, r²SCAN can turn an insulating oxide or halide with moments into a metal.", "r²SCAN can give a metal moments that are too large, or that the real one lacks, and can choose the wrong order."], "caution": "Some of these results are doubtful; see the notes after them.", "values": {"magnetic_order": "ferromagnetic", "kind_of_order_is_decided_in_this_method": false, "net_moment_μB_per_formula_unit": 4.1, "magnetisation_T": 0.3, "site_moments_μB": {"Ru": 1.14, "O1": 0.24, "O2": 0.07, "O3": 0.16}, "spin_polarisation_at_fermi_level_percent": -84, "list_of_orders": [{"order": "parallel spins", "energy_meV_per_magnetic_atom": 0}, {"order": "spins opposed in none of the Ru–Ru pairs at 3.94 Å, none at 3.96 Å and all at 6.78 Å", "energy_meV_per_magnetic_atom": 0.6}, {"order": "spins opposed in 1/4 of the Ru–Ru pairs at 3.94 Å, half at 3.96 Å and 3/4 at 6.78 Å", "energy_meV_per_magnetic_atom": 68}, {"order": "spins opposed in half of the Ru–Ru pairs at 3.94 Å, none at 3.96 Å and half at 6.78 Å", "energy_meV_per_magnetic_atom": 79}, {"order": "spins opposed in all of the Ru–Ru pairs at 3.94 Å, all at 3.96 Å and half at 6.78 Å (0.8 μB on Ru)", "energy_meV_per_magnetic_atom": 240}]}, "structure": {"cell": {"a": 3.942, "c": 20.277}, "sites": [["Sr", "2a", 0, 0, 0], ["Sr", "4e", 0, 0, 0.1837], ["Ru", "4e", 0, 0, 0.4024], ["O", "2b", 0, 0, 0.5], ["O", "4e", 0, 0, 0.3043], ["O", "8g", 0, 0.5, 0.0964]], "relaxed_in": "r²SCAN", "starting_structure": "a calculated one from the Materials Project"}, "ground_state": {"method": "r²SCAN", "program": "dft", "energy_above_hull_meV_per_atom": 6}, "notes_on_the_results": {"notes": ["By their coarse meshes of k-points, the list's energies can be several meV off.", "The polarisation is averaged over about 0.1 eV, and is negative since it favours the minority spin.", "The crystal lies 6 meV per atom above another structure of this formula, one from the Materials Project in space group Ccce.", "The magnetic order is undecided, since the lowest states are too close to rank with confidence. One of them has opposed spins and no net moment, and the values are for another. The pairs that O bridges at over 140° are Ru–O–Ru at 3.94 Å (179°) and 3.96 Å (180°).", "This is the lowest state found from ten collinear starts. The list's distances and energies, per Ru, are from rougher runs with fewer k-points, on the structure relaxed from parallel spins. With the full k-points, and relaxed only where that promised a gain, the best other state lies 0.5 meV per Ru higher. The list leaves out further states, from +92 up.", "The ground state leaves out spin–orbit coupling, which is strong on Ru, and can change or remove the moments, and with them the order and any gap."]}}